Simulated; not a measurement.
{"formula": "CsUO2(SeO3)Cl", "space_group": "P2_1/c", "property": "surface energy and band edges", "of": {"face": "(0 0 1)", "termination": "O, with Cs at 0.28 Å beneath it as cut"}, "method": {"name": "r²SCAN on a slab, with HSE06 for the band edges that are marked so", "program": "dft", "known_error": "In our tests on ten faces, ionisation energies were on average 0.4 eV off in HSE06 and 0.8 in r²SCAN, and up to 1.1 and 1.7 too low (MgO), and seven faces' affinities 0.3 and 0.4 eV off on average, and up to 0.9 and 1.2; the surface energy is untested."}, "notes": ["The slab is bare and stoichiometric. A learned potential (PET-OMat) chose its cut and starting positions, from which r²SCAN relaxed it, with its middle held. A reconstruction may have been missed.", "The remaining notes are on the crystal's structure and ground state.", "Where empty 5f levels set the gap, that in r²SCAN can be far narrower than a hybrid functional's, and we haven't tested it against measurement.", "With spin–orbit coupling a gap in r²SCAN is usually too narrow, so it needn't be nearer the real one than the gap without."], "caution": "Some of these results are doubtful; see the notes after them.", "values": {"surface_energy_J_per_m2": 0.12, "ionisation_energy_eV": 6.67, "electron_affinity_eV": 4.22, "ionisation_energy_hse06_eV": 7.36, "electron_affinity_hse06_eV": 3.26, "gap_at_face_eV": 2.45, "tensile_surface_stress_averaged_over_directions_N_per_m": 0.1, "outer_atoms_move_out_from_slab_middle_A": {"O": 0.01}}, "structure": {"cell": {"a": 6.58, "b": 11.068, "c": 12.471, "beta": 119.07}, "sites": [["Cs", "4e", 0.0838, 0.003, 0.3147], ["U", "4e", 0.4105, 0.1659, 0.0537], ["Se", "4e", 0.1889, 0.6634, 0.5326], ["Cl", "4e", 0.3633, 0.1069, 0.617], ["O", "4e", 0.0887, 0.1327, 0.0787], ["O", "4e", 0.211, 0.1989, 0.8959], ["O", "4e", 0.2817, 0.7337, 0.966], ["O", "4e", 0.3354, 0.5453, 0.5096], ["O", "4e", 0.3945, 0.6331, 0.2892]], "relaxed_in": "r²SCAN", "starting_structure": "a measured one from the Crystallography Open Database", "slab": {"atoms": 72, "thickness_A": 21.8, "surface_cell": {"a": 6.58, "b": 11.07, "gamma": 90.0}}}, "ground_state": {"method": "r²SCAN", "program": "dft", "energy_above_hull_meV_per_atom": 0, "magnetic_order": "none"}, "notes_on_the_results": {"notes": ["The face is weakly bound and r²SCAN lacks long-range dispersion forces, so its surface energy may be too low.", "The band edges in HSE06 rest on its gap for the crystal, of 4.10 eV. Spin–orbit coupling, which is left out, may narrow this gap, as it does those of UO₃'s forms by 0.4 to 1.0 eV (Wei et al., 2025). Without it, HSE06's gaps for four of those are 0.3 to 1.3 eV wider than the measured ones. A uranyl group also absorbs light from about 2.5 eV (Skrodzki et al., 2018, Sci. Rep. 8, 11629), by an excitation within the group, which a band gap leaves out.", "The cut breaks 8.2 Cs–O (3.11 to 3.29 Å) bonds per nm², besides 2.7 Cs–O (3.65 Å) contacts, for the two new faces together.", "The values leave out spin–orbit coupling, which takes the crystal's gap from 2.45 to 2.18 eV, and can move both band edges.", "The remaining notes are on the crystal's structure and ground state.", "The ground state's band edges weren't searched for again with spin–orbit coupling, so its gap with that may be too wide."]}, "run_times": {"this_property": ["The learned potential PET-OMat, first guess at the structure, which DFT may not use (36 atoms): 17 s on 4 vCPUs (AMD EPYC).", "The learned potential PET-OMat, screening and relaxations of candidate slabs, 4 runs: from 13 s (at most 200 atoms) to 17 min (at most 128 atoms, 13 faces) on 16 vCPUs (AMD EPYC), summing to 23 min.", "r²SCAN relaxation in a fixed cell, 8 runs (6 k-points, cell with vacuum): from 48 s (36 atoms, 7 steps) to 1.8 min (72 atoms, 12 steps) on 16 vCPUs, summing to 9.5 min.", "r²SCAN single point, 13 runs: from 11 s (36 atoms, 24 k-points) to 2.7 min (108 atoms, 8 k-points, cell with vacuum) on 16 vCPUs, summing to 8.8 min.", "r²SCAN single point, 2 runs (36 atoms, 4 k-points, cell with vacuum): 82 to 91 s each on 4 vCPUs (Intel Xeon).", "r²SCAN single point with band energies, 4 runs (8 k-points, cell with vacuum): from 52 s to 3.2 min (both of those: 72 atoms, bands at 17 k-points) on 16 vCPUs, summing to 8.5 min.", "r²SCAN single point with band energies, 2 runs (36 atoms, bands at 1 k-point): 20 s (8 k-points) and 22 s (12 k-points) on 4 vCPUs (AMD EPYC).", "HSE06 single point with band energies (36 atoms, 12 k-points, bands at 1 k-point): 5.1 min on 32 vCPUs (Intel Xeon).", "HSE06 single point (72 atoms, 2 k-points, cell with vacuum): 80 min on 32 vCPUs (Intel Xeon).", "HSE06 single point, 3 runs (36 atoms, 4 k-points, cell with vacuum): 8.6 to 27 min each on 16 vCPUs, summing to 57 min.", "Together these used 74 vCPU-hours.", "These runs were for 4 cuts of its faces together."]}}